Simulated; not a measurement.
{"property": "capture of carriers at a defect's level", "host": "wurtzite AlN", "formula": "AlN", "space_group": "P6_3mc", "defect": "Li on a site of Al next to Y on a site of Al", "symbol": "Li_Al–Y_Al", "level": "(+1/0)", "method": "Every value is calculated by DFT, and not measured, in our plane-wave PAW DFT code. Each is under its method's name: the screened hybrid HSE06; DD-r²SCAN, which is r²SCAN with a share of 1/ε∞ = 0.236 of unscreened exact exchange; the middle-range hybrid HISS; or plain r²SCAN, whose gap is too narrow. The cell has 160 sites, on r²SCAN's lattice, with one mean-value k-point and smooth cutoffs centred on 480 eV (HSE06 and HISS) and 510 eV (DD-r²SCAN and r²SCAN). Each charge's start came from a search of many sites, shapes and spins in r²SCAN and HSE06, on an earlier build. HSE06 relaxed those starts. To find two states that a downhill path joins, one charge's structure is then given the other charge and relaxed. Each method relaxed both states at those spins, and followed each along the line through the minima, with closed shells kept unpolarised. Lower electronic states were searched for at both minima's structures, and not at the other points. The points take a looser SCF tolerance than the default, which moved a test's energy by under 0.2 meV. Where the carrier leaves its orbital on the defect, the difference of the two curves is extended as a straight line. Levels have Kumagai and Oba's correction (Phys. Rev. B 89, 195205), and count from that method's own band edges. The ions beyond the cell are added, as a second vibration that a point charge displaces, to the relaxation energies, Huang–Rhys factors, light, barriers and cross-sections. Cross-sections follow Alkauskas, Yan and Van de Walle (Phys. Rev. B 90, 075202), on each method's anharmonic curves. All take HSE06's electron–phonon coupling with the bands within 26 meV of the edge, uncorrected for the cell's charge, and a point charge's Sommerfeld factor at HSE06's harmonic mean mass. That analysis is by our own code. There is no spin–orbit coupling, dispersion term, vibrational entropy or narrowing of the gap by vibrations.", "lab_check": {"result": "This kind missed most of the marks that were set before it was compared with measurements. Only its levels passed. The figures are HSE06's, mostly for Si, Ge and GaN, and no gate oxide or silicon nitride was checked.", "levels": "Passed in HSE06 and DD-r²SCAN, and missed in the other two. 55 of 57 were found, and missed by 0.13 eV on average (10% of the gap), and by up to 0.67. DD-r²SCAN's missed by 0.13, HISS's by 0.18 and r²SCAN's by 0.28. Differences within a host missed by 0.14 eV, which is 90% of their mean size, though those over 0.2 eV had the right sign in 93% of pairs. The only three in oxides (Ga₂O₃ and ZnO) were all about 0.4 eV too shallow (34 to 71% of their depth). HSE06's gaps of GaN and AlN are 8% too narrow, and the other hybrids' 5 to 16% too wide. Oxides' gaps may be further off.", "relaxation_energies": "Missed. 20 were too large by 0.17 eV on average (53% of the measured mean), as an offset and not a factor, and the other hybrids' were larger still. In GaN about 0.07 eV of that comes from how the measured ones are defined. Changes within a host were good to 28%, and those over 0.1 eV had the right sign in 96% of pairs. Ten phonon energies were 37% too low, largely as they leave out the ions beyond the cell.", "light": "Missed. All 16 energies were too low, by 0.45 eV on average (17%; DD-r²SCAN's missed by 12% and HISS's by 11%) and by up to 1.3 in ZnO, though changes over 0.2 eV within a host all had the right sign. Ten widths in GaN were within 11% on average, but their order was unreliable.", "cross_sections": "Missed badly. 30 of 44 got a value. The 16 that release under three times their relaxation energy were off by a median factor of 10, and by up to 10⁵. The other 14 were off by a median factor of about 6,000, and by up to 10¹⁰ or more, nearly all too low, as were all 7 at attractive centres.", "barriers": "Missed. The cross-sections' own had a value for only 11, which missed by 0.02 eV on average, or as much as their size. Of the 16 classical barriers on the curves, 8 were under 0.1 eV, and the rest were 0.12 to 2.3 eV. So a high barrier or a small cross-section here doesn't show that the real capture is slow."}, "known_error": "A random sample, of 69 levels of 25 defects, was repeated in HSE06 in a cell about twice as large, at one k-point. In gaps over 2 eV the levels moved by 0.3% of the gap on average, the relaxation energies by 1.5% of their mean and the barriers by 5% of theirs. In narrower gaps those were 1.3%, 7% and 27%, the last mostly in a few cases. Cross-sections typically moved under twofold, but at worst by over 10⁵ (in Ge). By the later, fuller set of those repeats, about one in nine distances between the minima, and one in seven Huang–Rhys factors, moved by 10% or more. Searching 26 crossings in all coordinates changed their barriers by about 20% of their mean, and lowered 5 by over 0.1 eV. In a small cell, VASP's HSE06 repeated 172 sums of the two relaxation energies to 0.3% of their mean in the wider gaps, and to 0.5% in the narrower. In one more it ended in another electronic state, and was 55% higher. A barrier that rests on an extended curve is rough. Searching 61 defects again, with three times the random moves, found a lower state at 7 of their 183 stable charges (4%).", "definitions": "Q is the mass-weighted distance along the straight line from the higher charge's minimum (x = 0) to the lower's (x = 1). A charge's relaxation energy is its energy at the other's structure above its own minimum. Its phonon energy is from the cell's curvature along Q about that minimum, and its Huang–Rhys factor counts the phonons in its relaxation. A barrier on the curves is the least classical energy at which the two states meet, with the carrier at its band's edge. Tunnelling or a crossing off the line can make a real activation energy far lower, and a repulsive centre's field adds to it. Marcus's is (released − λ)²/4λ, for the mean relaxation energy λ, where the two are within twofold. A capture is inverted if it releases more than the final charge's relaxation energy. Light's energies are vertical ones, between the level and that band's edge. They're given where they lie in the gap and both charges keep the carrier on the defect, and don't show that it glows. A width is at half height, for a Gaussian. It takes one vibration along the line for all those in the cell, and so is narrower than they would give wherever soft and stiff ones both take part. A cross-section is for direct capture by many phonons alone, into one final structure, and is the coefficient over √(3kT/m), with the density-of-states mass. It leaves out capture through excited or hydrogen-like states, other vibrations, Auger capture and light, so a real one can be far larger. The carrier is taken to be in its band, though many oxides trap holes by themselves. A host's atom between the sites, with an empty site beside it, has sometimes just swung aside by about 1 Å, with its bonds whole. A small v is a vacancy.", "notes_with_values_in_HSE06_unless_they_name_another_method": ["Some of these results are doubtful; see the notes after them."], "band_gap_eV": {"HSE06": 5.59, "DD-r²SCAN": 6.65, "HISS": 6.62, "r²SCAN": 4.91}, "level_above_valence_band_eV": {"HSE06": 0.61, "DD-r²SCAN": 1.16, "HISS": 1.09, "r²SCAN": 0.1}, "distance_between_the_minima_u½Å": {"HSE06": 1.38, "DD-r²SCAN": 1.37, "HISS": 1.4, "r²SCAN": 1.33}, "longest_move_of_an_atom_Å": {"HSE06": 0.14, "DD-r²SCAN": 0.13, "HISS": 0.14, "r²SCAN": 0.12}, "part_of_each_relaxation_energy_from_ions_beyond_the_cell_eV": 0.2, "states": [{"charge": 1, "net_spin_μB": 1, "structure_in_HSE06": "One Li lies on a 4-fold site of Al, with 4 N at 1.94 to 2.09 Å. One Y lies 0.33 Å from a 4-fold site of Al, with 5 N at 2.14 to 2.71 Å. Those two atoms are 2.96 Å apart."}, {"charge": 0, "net_spin_μB": 2, "structure_in_HSE06": "One Li lies on a 4-fold site of Al, with 4 N at 1.91 to 2.19 Å. One Y lies 0.30 Å from a 4-fold site of Al, with 5 N at 2.14 to 2.72 Å. Those two atoms are 2.92 Å apart."}], "electron_capture": {"reaction": "Li_Al–Y_Al(+1) + e⁻ → Li_Al–Y_Al(0)", "centre": "attractive", "energy_released_eV": {"HSE06": 4.98, "DD-r²SCAN": 5.48, "HISS": 5.53, "r²SCAN": 4.8}}, "hole_capture": {"reaction": "Li_Al–Y_Al(0) + h⁺ → Li_Al–Y_Al(+1)", "centre": "neutral", "energy_released_eV": {"HSE06": 0.61, "DD-r²SCAN": 1.16, "HISS": 1.09, "r²SCAN": 0.1}}, "agreement_between_methods": {"the_level_lies": {"in the gap's lower half": "HSE06, DD-r²SCAN, HISS and r²SCAN"}}, "atoms_in_HSE06": {"bonds_and_near_distances_that_change_most_Å_from_+1_to_0": ["N3–Li1 2.089 → 1.911", "N4–Li1 2.090 → 2.194", "Al1–N3 1.921 → 1.844", "N3–Al2 1.891 → 1.825", "N3–Al3 1.892 → 1.835", "N2–Y1 2.194 → 2.159"], "columns": "atom | place at x = 0, in Å from the defect's middle | move to x = 1, in Å | moments at x = 0 and 1, in μB | Bader charges likewise", "nearest_atoms": ["Li1 | -0.71 0.42 -1.23 | 0.08 0.07 0.08 | 0.01 0.03 | 0.87 0.87", "Y1 | 0.71 -0.42 1.23 | 0.04 -0.02 0.01 | 0.09 0.08 | 2.02 2.01", "N1 | 0.95 -0.55 -1.47 | 0.03 -0.02 0.00 | 0.00 0.01 | -2.42 -2.42", "N2 | -1.14 0.66 0.77 | 0.05 -0.04 0.09 | 0.65 0.63 | -1.70 -1.74", "N3 | -0.70 2.47 -1.65 | -0.01 -0.12 0.05 | 0.68 0.09 | -1.80 -2.38", "N4 | -2.47 -0.63 -1.65 | 0.01 0.01 0.00 | -0.68 0.68 | -1.80 -1.81", "N5 | 2.61 0.51 0.85 | 0.02 0.01 -0.01 | 0.02 0.02 | -2.33 -2.33", "N6 | 0.87 -2.53 0.85 | 0.00 -0.03 -0.01 | 0.02 0.01 | -2.33 -2.34", "N7 | 0.84 -0.48 3.49 | 0.00 0.00 0.01 | 0.00 0.00 | -2.37 -2.38", "Al1 | -0.69 2.21 -3.56 | -0.01 0.00 0.12 | 0.03 0.01 | 2.48 2.48", "Al2 | -2.32 3.15 -0.95 | 0.07 -0.03 -0.03 | 0.03 0.00 | 2.48 2.49", "Al3 | 0.93 3.12 -0.96 | -0.09 -0.04 -0.03 | 0.03 0.01 | 2.48 2.48"]}, "host_crystal": {"primitive_cell_Å": ["3.1071 0.0000 0.0000", "-1.5536 2.6908 0.0000", "0.0000 0.0000 4.9789"], "supercell_matrix": [[-4, 0, 0], [1, -2, 2], [2, 5, 0]], "nearest_image_Å": 12.4, "means_over_directions_in_r²SCAN": {"optical_permittivity": 4.24, "static_permittivity": 8.23, "mean_longitudinal_optical_phonon_meV": 113}, "masses_of_one_band_and_valley_in_HSE06": {"electron": {"density_of_states": 0.3, "harmonic_mean": 0.3}, "hole": {"density_of_states": 1.6, "harmonic_mean": 0.64}}}, "notes_on_the_results": {"notes_with_values_in_HSE06_unless_they_name_another_method": ["This Li_Al–Y_Al(+1) lies 0.52 eV above the lowest that was found at that charge, and so is metastable. The level between the two charges' lowest states is at 1.13 eV from the valence band's edge.", "Li_Al–Y_Al(+1) has opposed moments, and may be a broken-symmetry stand-in for its true spin state.", "Li_Al–Y_Al(0) is never the lowest charge (a negative U), by at least 0.01 eV: +1 and -1 are equal at 1.12 eV from the valence band's edge.", "In HSE06, DD-r²SCAN, HISS and r²SCAN the carrier couldn't be followed, since in HSE06 another atom's moment also reverses between the two states, so there are no curves."]}, "run_times": ["HSE06 relaxation and search for lower electronic states in our DFT code, 4 runs (160 atoms): 19 to 44 s each on one H100.", "HSE06 in our DFT code: both charges' relaxations, the points of both curves, and the searches for lower electronic states (160 atoms): 206 s on one H100.", "HSE06 relaxation of the perfect supercell, and band edges in the primitive cell, in our DFT code (160 atoms): 16 s on one H200.", "HSE06 electron–phonon couplings with the band edges in our DFT code (160 atoms): 58 s on one H100.", "DD-r²SCAN in our DFT code: both charges' relaxations, the points of both curves, and the searches for lower electronic states (160 atoms): 278 s on one H100.", "DD-r²SCAN relaxation of the perfect supercell, and band edges in the primitive cell, in our DFT code (160 atoms): 17 s on one H200.", "HISS in our DFT code: both charges' relaxations, the points of both curves, and the searches for lower electronic states (160 atoms): 251 s on one H100.", "HISS relaxation of the perfect supercell, and band edges in the primitive cell, in our DFT code (160 atoms): 34 s on one H200.", "r²SCAN in our DFT code: both charges' relaxations, the points of both curves, and the searches for lower electronic states (160 atoms): 825 s on 32 vCPUs (AMD EPYC 9755).", "r²SCAN relaxation of the perfect supercell, and band edges in the primitive cell, in our DFT code (160 atoms): 12 s on one H200."]}